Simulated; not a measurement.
{"formula": "Ba2CoF6", "space_group": "I4/mmm", "property": "barrier to an ion's migration", "of": {"ion": "Ba", "charge": 2, "mechanism": "interstitial", "path": "the easiest"}, "method": {"name": "a search for hops in the learned potential PET-OMat, which gave no path to be calculated in r²SCAN+U (U = 2.3 eV on Co)", "program": "UPET 0.3.1 and ASE 3.30", "known_error": "For insulators' own interstitials we have compared only four barriers with measurements, and plain r²SCAN was 0.2 to 0.4 eV too low for F in three fluorites, and 0.06 for Ag in AgBr; none of those tests was on a magnet."}, "notes": ["Within one search, any second potential only recalculates the energies, with no atom moved, and its figures aren't given here.", "The remaining notes are on the crystal's structure and ground state.", "In our tests on five chlorides and bromides, the gap in r²SCAN with a U was up to 1.5 eV too narrow. We have tested no fluoride, whose gap may be several eV too narrow.", "r²SCAN+U can choose the wrong magnetic order, or give one to a crystal that really has none."], "caution": "Some of these results are doubtful; see the notes after them.", "structure": {"cell": {"a": 4.117, "c": 16.07}, "sites": [["Ba", "4e", 0, 0, 0.3491], ["Co", "2a", 0, 0, 0], ["F", "4c", 0, 0.5, 0], ["F", "4d", 0, 0.5, 0.25], ["F", "4e", 0, 0, 0.1221]], "relaxed_in": "r²SCAN+U (U = 2.3 eV on Co)", "starting_structure": "a calculated one from the Materials Project"}, "values": {"barrier_eV": null}, "ground_state": {"method": "r²SCAN+U", "program": "dft", "energy_above_hull_meV_per_atom": 7, "magnetic_order": "antiferromagnetic"}, "notes_on_the_results": {"notes": ["No barrier is given, since the perfect crystal is unstable in the learned potential PET-OMat: relaxed from small random shifts, its atoms end up to 0.5 Å from their sites, and its energy falls by 8 meV per atom, which is too far for the search to follow hops between those sites. That rests on structures that the potential relaxed and DFT didn't.", "The remaining notes are on the crystal's structure and ground state.", "Another structure of this formula, one built by analogy with a form of Ba₂CuF₆, in space group Cmce, lies 5 meV per atom below the crystal."]}, "run_times": {"this_property": ["The learned potential PET-OMat, relaxations and nudged elastic bands for an interstitial's hops, unfinished (73 atoms): 17 s on 16 vCPUs (Intel Xeon)."]}}